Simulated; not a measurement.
{"what": "The passage of one Zn atom through monolayer GaSe with no defect.", "series": ["Metals through monolayer GaSe with no defect (the metal changes)", "Zn through openings in monolayer GaSe (the opening changes)", "Zn through sheets with no defect (the sheet changes)"], "method": "Plane-wave PAW DFT in our DFT code, with a smooth cutoff about 450 eV, Gaussian smearing of 0.01 eV, a dipole correction and a search for lower electronic states at each minimum and top. Structures, and every value that names no other method, are from r²SCAN+rVV10 on Γ alone, at its own lattice constant. The values of HSE06+rVV10, rev-vdW-DF2, RPBE are single points at those structures, and not their own minima or saddles. HSE06's rVV10 has our DFT code's own fitted damping. RPBE has no dispersion. Each value under energies includes the change that r²SCAN+rVV10 gave on a Γ-centred 3×3 k-mesh. The periodic cell is neutral, with one guest, and the sheet free-standing, with no substrate, metal film or field. Energies are static, with no zero-point or thermal terms, and with collinear spin and no spin–orbit coupling.", "search": "The learned potential PET-MAD-S 1.6 proposed the structures: it dropped the atom on up to ten spots of each face (or of one, where they're alike) and put it at 16 random places in the sheet, all within 2.8 Å of the cell's middle, and relaxed 4 ways through, of which 1 had its minima relaxed in DFT. The minima and tops given here were then relaxed in r²SCAN+rVV10, with every atom free and the cell fixed, the tops by a climbing elastic band. The atom was also dropped on any of the usual sites that those lacked in r²SCAN+rVV10 itself. The path is the lowest over all those hops, which may be joined through copies by symmetry. Hops that looked far lower than the highest weren't climbed. No path was tried on which the atom stays behind in place of one of the sheet's, so a lower route may exist.", "lab_check": "The barriers are unchecked, as we found no measured one for a metal's passage through a known opening. Against related measurements, mostly on supported sheets or bulk crystals, r²SCAN+rVV10 missed two of our marks. Taking a top under the free atom's energy plus 0.3 eV as passable, it gave 4 of 5 reported outcomes (3 of them inferred with DFT's help), but not the only one that was blocked, Au at bilayer silica. For K on graphene it gave a binding 46% (0.46 eV) stronger, and a height just over 7% lower, than those on graphite, against marks of 25% and 7%. It met our marks on 6 bond lengths in graphene's holes (1.2% off on average; 4 are EXAFS fits of N-doped carbon powders) and on adatoms' sites and magnetism (5 of 6 right, but not Co's site).", "known_errors": "The search can miss a lower path or minimum. A second one, with other random starts and twice the effort, moved 5 of 58 random cases' barriers by over 0.1 eV: one down by 0.4 eV (53%), and four up by 8 to 14%. Another learned potential led DFT to a barrier over 0.1 eV lower in 2 of 27 (by 4 to 5%), and to such a deeper minimum in 1 of 28 (by 7% of its binding). Cells about twice as large moved 10 barriers by 0.05 eV on average (1.5% of their mean, but 45% of the smallest), and their binding energies by up to 7%, though the cases that depend most on the k-mesh weren't among them. In 4 cases VASP, on the same structures, differed by up to 0.02 eV in the barrier (at most 8%) and up to 0.13 eV in the binding energy (29% of that one).", "definitions": "A minimum counts if the guest has pulled none of the sheet's atoms from its place, or else only where no other was found. A landing is the lowest such one that an atom dropped from that side relaxed into, which can lie within the sheet, or at which the proposed paths stopped at over 2.9 Å from the middle on that side, if the way from there has the same top. A barrier is the path's top over that landing, so it leaves out the energy to get away again afterwards. The binding energy is the free atom's and the empty sheet's, less that of the deepest minimum that counts, which needn't lie on the path. A height is over the sheet's middle plane, as that lies about the atom. The solid metal is hcp Zn. An atom is out of its place if it has lost over half of its bonds or, except at a landing, if the guest has taken its site. Such exchanges weren't searched for, and can lie much deeper.", "empty_sheet": {"cell": "Ga32Se32", "unstrained_lattice_constant_A": 3.751, "faces_are_alike": true, "widest_straight_channel_radius_to_the_nuclei_A": 2.17, "cell_moment_muB": {"r²SCAN+rVV10": 0.0, "HSE06+rVV10": 0.0, "rev-vdW-DF2": 0.0, "RPBE": 0.0}, "highest_filled_and_lowest_empty_level_from_the_upper_vacuum_eV": {"r²SCAN+rVV10": [-6.15, -3.47], "HSE06+rVV10": [-6.45, -3.37]}}, "free_atom_moment_muB": {"r²SCAN+rVV10": 0.0, "HSE06+rVV10": 0.0, "rev-vdW-DF2": 0.0, "RPBE": 0.0}, "energies": {"barrier_from_above_eV": {"r²SCAN+rVV10": 2.06, "HSE06+rVV10": 2.09, "rev-vdW-DF2": 2.18, "RPBE": 2.43}, "binding_energy_eV": {"r²SCAN+rVV10": 0.13, "HSE06+rVV10": 0.16, "rev-vdW-DF2": 0.11, "RPBE": -0.11}, "top_over_the_free_atom_eV": {"r²SCAN+rVV10": 1.93, "HSE06+rVV10": 1.93, "rev-vdW-DF2": 2.07, "RPBE": 2.54}, "deepest_minimum_over_the_solid_metal_eV": {"r²SCAN+rVV10": 1.56}, "top_over_the_solid_metal_eV": {"r²SCAN+rVV10": 3.62}}, "rates": {"about": "log₁₀ of the passages a second of an atom at the upper landing, by Arrhenius's law with an assumed, and not calculated, attempt frequency of 10¹³ per second. It leaves out getting away on the far side, and the atom's leaving by easier ways.", "at_100_C": {"r²SCAN+rVV10": -14.8, "HSE06+rVV10": -15.2, "rev-vdW-DF2": -16.4, "RPBE": -19.8, "spread_in_decades": 5.0}, "at_400_C": {"r²SCAN+rVV10": -2.4, "HSE06+rVV10": -2.6, "rev-vdW-DF2": -3.3, "RPBE": -5.2, "spread_in_decades": 2.8}}, "landing_from_above": {"height_A": 5.32, "nearest_neighbours_A": {"Se": [3.67, 3.67, 3.67]}, "guest_hirshfeld_moment_muB": 0.0, "guest_bader_charge_e": 0.03, "largest_move_of_a_sheet_atom_A": 0.01, "cell_moment_muB": {"r²SCAN+rVV10": 0.0, "HSE06+rVV10": 0.0, "rev-vdW-DF2": 0.0, "RPBE": 0.0}, "highest_filled_and_lowest_empty_level_from_the_upper_vacuum_eV": {"r²SCAN+rVV10": [-5.8, -3.49], "HSE06+rVV10": [-5.93, -3.39]}}, "top_of_the_path": {"height_A": 3.55, "nearest_neighbours_A": {"Se": [2.45], "Ga": [2.49]}, "guest_hirshfeld_moment_muB": 0.24, "guest_bader_charge_e": 0.29, "sheet_bonds_opened": ["Ga–Se from 2.46 to 3.55 Å"], "largest_move_of_a_sheet_atom_A": 0.97, "cell_moment_muB": {"r²SCAN+rVV10": 0.0, "HSE06+rVV10": 0.0, "rev-vdW-DF2": 0.0, "RPBE": 0.0}, "highest_filled_and_lowest_empty_level_from_the_upper_vacuum_eV": {"r²SCAN+rVV10": [-5.0, -4.07], "HSE06+rVV10": [-5.19, -3.84]}, "energy_of_bending_the_sheet_alone_eV": 1.92}, "path": {"about": "From above to below, in r²SCAN+rVV10, without the finer mesh. Energies count from the landing from above, and the images' include the smearing's entropy.", "steps": [{"minimum_eV": 0.0, "height_A": 5.32, "nearest_neighbours_A": {"Se": [3.67, 3.67, 3.67]}}, {"hop": "climbed", "images_height_A": [5.32, 5.47, 4.52, 3.55, 2.69, 1.09, 1.01, 0.58, -0.01], "images_eV": [0.0, 0.01, 0.25, 1.84, 1.38, 1.2, 0.69, 1.18, 0.81], "images_cell_moment_muB": [0, 0, 0, 0, 0, 0, 0, 0, 0], "its_dips_relaxed": [{"minimum_eV": 0.41, "height_A": 1.4, "nearest_neighbours_A": {"Se": [2.35, 2.58, 2.58], "Ga": [2.46, 2.56]}}]}, {"minimum_eV": 0.81, "height_A": -0.01, "nearest_neighbours_A": {"Ga": [2.58, 2.58, 2.58, 2.58, 2.58, 2.59]}}, {"hop": "a copy of another by symmetry", "images_height_A": [0.01, -0.58, -1.01, -1.09, -2.69, -3.55, -4.52, -5.47, -5.32], "images_eV": [0.81, 1.18, 0.69, 1.2, 1.38, 1.84, 0.25, 0.01, 0.0], "images_cell_moment_muB": [0, 0, 0, 0, 0, 0, 0, 0, 0], "its_dips_relaxed": [{"minimum_eV": 0.41, "height_A": -1.4, "nearest_neighbours_A": {"Se": [2.35, 2.58, 2.58], "Ga": [2.46, 2.56]}}]}, {"minimum_eV": 0.0, "height_A": -5.32, "nearest_neighbours_A": {"Se": [3.67, 3.67, 3.67]}}]}, "structures": {"about": "Cartesian positions in Å, from r²SCAN+rVV10, of the guest and of 24 of the sheet's atoms about its way.", "cell": [[15.003, 0.0, 0.0], [-7.501, 12.993, 0.0], [0.0, 0.0, 19.0]], "empty": ["Ga 0.00 2.17 1.22", "Ga 0.00 2.17 -1.22", "Se 1.88 1.08 2.37", "Se 1.88 1.08 -2.37", "Ga 1.88 -1.08 1.22", "Ga 1.88 -1.08 -1.22", "Se 3.75 -2.17 2.37", "Se 3.75 -2.17 -2.37", "Ga -3.75 -4.33 1.22", "Ga -3.75 -4.33 -1.22", "Se -1.88 -5.41 2.37", "Se -1.88 -5.41 -2.37", "Se -3.75 -2.17 2.37", "Se -3.75 -2.17 -2.37", "Ga -3.75 2.17 1.22", "Ga -3.75 2.17 -1.22", "Se -1.88 1.08 2.37", "Se -1.88 1.08 -2.37", "Ga 0.00 -4.33 1.22", "Ga 0.00 -4.33 -1.22", "Ga -1.88 -1.08 1.22", "Ga -1.88 -1.08 -1.22", "Se 0.00 -2.17 2.37", "Se 0.00 -2.17 -2.37"], "landing_from_above": ["Zn 0.00 0.00 5.33", "Ga 0.00 2.17 1.22", "Ga 0.00 2.17 -1.21", "Se 1.88 1.09 2.38", "Se 1.87 1.08 -2.37", "Ga 1.88 -1.08 1.22", "Ga 1.88 -1.08 -1.21", "Se 3.75 -2.17 2.38", "Se 3.75 -2.17 -2.37", "Ga -3.75 -4.33 1.22", "Ga -3.75 -4.33 -1.21", "Se -1.87 -5.42 2.37", "Se -1.88 -5.41 -2.38", "Se -3.75 -2.17 2.38", "Se -3.75 -2.17 -2.37", "Ga -3.76 2.17 1.21", "Ga -3.75 2.17 -1.22", "Se -1.88 1.09 2.38", "Se -1.87 1.08 -2.37", "Ga 0.00 -4.34 1.21", "Ga 0.00 -4.33 -1.22", "Ga -1.88 -1.08 1.22", "Ga -1.88 -1.08 -1.21", "Se 0.00 -2.17 2.38", "Se 0.00 -2.16 -2.37"], "top_of_the_path": ["Zn -1.20 -1.47 3.74", "Ga 0.00 2.20 1.22", "Ga 0.01 2.18 -1.20", "Se 1.84 1.09 2.41", "Se 1.86 1.05 -2.34", "Ga 1.97 -1.12 1.32", "Ga 1.89 -1.09 -1.12", "Se 3.93 -2.16 2.33", "Se 3.73 -2.16 -2.35", "Ga -3.78 -4.35 1.21", "Ga -3.76 -4.34 -1.20", "Se -1.90 -5.39 2.41", "Se -1.85 -5.38 -2.34", "Se -4.00 -2.18 2.35", "Se -3.70 -2.13 -2.26", "Ga -3.85 2.26 1.12", "Ga -3.81 2.19 -1.29", "Se -1.99 1.31 2.35", "Se -1.88 1.03 -2.25", "Ga 0.08 -4.40 1.32", "Ga 0.01 -4.34 -1.12", "Ga -2.09 -0.96 1.47", "Ga -1.85 -1.10 -0.99", "Se 0.76 -2.60 2.79", "Se -0.02 -2.15 -2.23"]}, "run_times": ["relaxation with r²SCAN+rVV10 in our DFT code (4 atoms): 10 s on 8 vCPUs (AMD EPYC).", "starting structures, relaxed by the learned potential PET-MAD-S 1.6 (64 atoms): 26 s on 4 vCPUs (AMD EPYC).", "r²SCAN+rVV10 relaxations in our DFT code, with searches for lower electronic states, 11 runs (64 to 65 atoms): 45 to 268 s each on 16 vCPUs (AMD EPYC, Intel Xeon).", "a search for resting places and paths, by the learned potential PET-MAD-S 1.6 (65 atoms): 749 s on 8 vCPUs (AMD EPYC).", "r²SCAN+rVV10 climbing elastic band in our DFT code, with a search for lower electronic states at its top (65 atoms): 796 s on 16 vCPUs (AMD EPYC).", "single points in our DFT code, with searches for lower electronic states, by r²SCAN+rVV10, rev-vdW-DF2, RPBE, 4 runs (1 to 65 atoms): 27 to 1,011 s each on 16 vCPUs (AMD EPYC, Intel Xeon).", "HSE06+rVV10 single point in our DFT code, started from r²SCAN+rVV10's, with searches for lower electronic states, 2 runs (65 atoms): 26 to 32 s each on one H100.", "single points in our DFT code, with searches for lower electronic states, by r²SCAN+rVV10 (64 atoms): 139 s on 16 vCPUs (Intel Xeon).", "HSE06+rVV10 single point in our DFT code, started from r²SCAN+rVV10's, with searches for lower electronic states, 2 runs (1 to 64 atoms): 12 to 24 s each on one H200.", "r²SCAN+rVV10 relaxation of the solid metal in our DFT code (2 atoms): 20 s on 8 vCPUs (AMD EPYC)."]}